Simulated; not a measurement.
{"formula": "Mg2Pt5In", "space_group": "Pbam", "property": "orbital make-up of the electronic states", "method": {"name": "r²SCAN, with Löwdin's projections of the states", "program": "our DFT code", "known_error": "In our tests on 61 crystals, our DFT code and VASP agreed within 0.05 eV on a centre and 1 point on a share nine times in ten, but another choice of orbitals often changes a share by 10 to 60% of itself, and typically moves a centre by 0.1 eV, or by 0.3 for an early metal's d and 0.7 for a metal's p."}, "notes": ["Our DFT code projects the states on free atoms' orbitals, made orthogonal by Löwdin's method, and our own script averages over energy, so counts and shares are approximate.", "A shell's centre is the mean energy of the middle 80% of its filled states, over all its element's atoms, and its marks are the means around their 10% and 90% points. Its count includes its share of the bonds, so a formally empty shell has one too.", "Energies are from the Fermi level, and states are counted down to −12 eV, or −17 for In 5s and In 5p. A shell may have gaps between its marks, so its centre is a mean and needn't be a level. Weight in a distant band can pull a mark far out, and the centre too.", "Densities of states are of both spins, and are converged to about 5%, except beside narrow peaks and in dips. Those at the Fermi level are averaged over about 0.1 eV, so beside a steep edge they take in its tail.", "The rest of the states lies in shells that aren't named, such as most elements' outer s, or in no orbital, as between the atoms. Most metals' empty p shells aren't projected on, so their neighbours' counts and shares take in part of that weight.", "These states are calculated without spin–orbit coupling, which would split In 5p and Pt 5d."], "structure": {"cell": {"a": 5.596, "b": 11.133, "c": 4.059}, "sites": [["Mg", "4g", 0.2109, 0.1375, 0], ["Pt", "2b", 0, 0, 0.5], ["Pt", "4g", 0.2304, 0.3813, 0], ["Pt", "4h", 0.0302, 0.7476, 0.5], ["In", "2d", 0, 0.5, 0.5]], "relaxed_in": "r²SCAN", "starting_structure": "a calculated one from the Alexandria database"}, "values": {"filled_shells": {"Pt 5d": {"electrons_per_atom": 9.2, "centre_eV": -3.04, "lower_mark_eV": -5.1, "upper_mark_eV": -1.0}, "In 5s": {"electrons_per_atom": 1.2, "centre_eV": -6.73, "lower_mark_eV": -8.9, "upper_mark_eV": -2.0}, "In 5p": {"electrons_per_atom": 2.5, "centre_eV": -3.88, "lower_mark_eV": -6.9, "upper_mark_eV": -0.7}}, "states_at_the_fermi_level_per_eV_per_atom": 0.36, "mean_states_per_eV_per_atom_in_ranges_from_the_fermi_level": {"−1.5 to 0 eV": 0.8, "−0.3 to 0 eV": 0.45, "0 to 0.3 eV": 0.28, "0 to 1.5 eV": 0.24}, "shares_at_the_fermi_level_percent": {"Pt 5d": 71, "In 5p": 9, "In 5s": 1, "the rest": 18}, "states_at_the_fermi_level_per_eV_per_atom_of_its_element": {"Pt 5d": 0.41, "In 5s": 0.039, "In 5p": 0.27}}, "ground_state": {"method": "r²SCAN", "program": "our DFT code", "energy_above_hull_meV_per_atom": 0, "magnetic_order": "none"}, "notes_on_the_results": {"notes": ["Within 1.5 eV of the Fermi level the density of states, per eV and atom and averaged over about 0.1 eV, is highest (1.31) at the lower end of that range. Within 1.5 eV of the Fermi level it is lowest (0.13) at +0.80 eV."]}, "run_times": {"this_property": ["Our DFT code, r²SCAN single point with density of states (16 atoms, 252 k-points, 1,152-point k-mesh for the density of states): 98 s on 16 vCPUs (Intel Xeon)."]}}